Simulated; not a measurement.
{"fragment": "HCO", "formula": "CHO", "face": "CoSi₂(111)", "about": "Part of a network of reactions for the thermal atomic layer deposition of CoSi2 on itself. The slab was cut from the crystal at rev-vdW-DF2's lattice (a = 5.349 Å), and is 10.7 Å thick, with its lowest 50% of atoms held and Si outermost. In rev-vdW-DF2 it had the lowest surface energy of 18 endings of 9 low-index faces that aren't polar, each in its smallest cell, at chemical potentials midway between those of the film's equilibria with its two neighbouring solids. In rev-vdW-DF2's tests of this slab with Cl, CO and an adatom, a finer k-mesh than the energies' moved an energy of adsorption by up to 0.02 eV (1.6%), a wider cell (where the site was the same) by 0.01 eV (1.2%), and more held layers by 0.09 eV (7.5%), where the percentages are of those energies' mean size.", "method": "Plane-wave PAW DFT. rev-vdW-DF2 made the structures and vibrations, from starts that learned potentials proposed, and r²SCAN+rVV10, optB88-vdW and RPBE are single points on those structures. optB88-vdW is close kin to rev-vdW-DF2, so their agreement shows little, and RPBE has no dispersion, so it binds large fragments too weakly. A star marks what is adsorbed. Each fragment is alone in its cell on a clean face, where a film that grows is crowded and rough. Energies are electronic, with no zero-point energy unless they say so. The slab is Co36Si72, with its lowest 54 atoms held, in a cell of 1.12 nm² by 25 Å, with a dipole correction. Its k-mesh is 2×2 shifted for structures and 3×3 shifted for energies, which are extrapolated from a Gaussian smearing of 0.2 eV. Each energy had a search for lower electronic states. rev-vdW-DF2's also tested for a magnet, and the other methods have spin only where it found one. Free molecules and solids were relaxed in rev-vdW-DF2 too, in cells and meshes of their own, and each method has one cutoff for them and the slab. Atoms count as bonded within 1.22 times the sum of their covalent radii plus 0.1 Å, and hollows of different stacking aren't told apart. Wavenumbers are with the slab held still, so by the reduced mass the stretch of a bond to one of its atoms is too low, by up to about half where that atom is much the lighter.", "search": "The learned potential PET-MAD relaxed 40 starts, which were made by docking it at random sites. It then tried 16 changes to the lowest. Another learned potential relaxed 96 more starts. DFT relaxed 3 of the proposed structures.", "known_errors": ["Against 9 binding energies of H, O and small molecules on Ru, Rh and Ir, derived from measurements, the mean absolute error was 0.33 eV (29% of the mean size) in rev-vdW-DF2, 0.49 (43%) in r²SCAN+rVV10, 0.33 (29%) in optB88-vdW and 0.29 (25%) in RPBE. In rev-vdW-DF2, all of them were too strong. RPBE's error is mostly that of NH₃ and two alkanes, which it binds too weakly or not at all. In rev-vdW-DF2, 7 differences between them of over 0.2 eV (0.61 on average) were 25% off, and 100% had the right sign. So rev-vdW-DF2 missed our pass mark (0.2 eV and 25%, with differences under 50% off and 85% right in sign). Trends between faces are barely tested. No measured case had a halogen, a precursor or a large ligand, or was on Mo or a compound.", "A random 75 early fragments were searched again, about three times as hard and from another seed. In rev-vdW-DF2 that found a state over 0.1 eV lower (3% of a mean formation energy) in 6 of them, by at most 0.8 eV. The larger ones among them had had about 50 to 65 starts on PET-MAD, where later ones have 112."], "first_starts_that_became_something_else_on_PET-MAD": {"CO* + H*": 4}, "formation_energy_eV": {"reaction": "CH4(g) + H2O(g) → HCO* + 2.5 H2(g)", "rev-vdW-DF2": 1.42, "r²SCAN+rVV10": 1.49, "optB88-vdW": 1.41, "RPBE": 2.0, "range": "0.59 eV, 37% of their mean size (0.08 eV without RPBE)", "signs": "agree"}, "in_rev-vdW-DF2": {"bonded": "C to 1 Co and 1 Si; O to 1 Si", "bonds_to_the_slab_Å": {"C1–Co(s)": [1.86], "C1–Si(s)": [2.37], "O3–Si(s)": [1.8]}, "own_bonds_Å": {"C1–H2": 1.11, "C1–O3": 1.32}, "bader_charge_e": -0.79, "bader_charges_e": {"C1": 0.41, "H2": 0.06, "O3": -1.26}, "work_function_eV": {"clean": 5.15, "with_it": 5.01}, "d_band_centre_of_the_bonded_atoms_when_clean_eV": -1.26, "largest_move_of_a_slab_atom_Å": 0.15, "poses_and_their_eV_above_it_on_the_structures_mesh": [["C to 1 Co and 1 Si; O to 1 Si", 0.0], ["C to 1 Co and 1 Si; O to 1 Si", 0.11]], "structure_Å": "C1 0.00 0.00 1.30; H2 -0.60 0.34 2.16; O3 1.09 -0.63 1.68; Co(s) -0.26 0.15 -0.54; Si(s) 1.75 -1.01 0.05"}, "run_times": ["a search for a fragment's poses with the learned potential PET-MAD (111 atoms): 509 s on 16 vCPUs (AMD EPYC).", "relaxations with a learned potential, and not DFT (111 atoms): 13 s on one shared H100.", "rev-vdW-DF2 relaxation of a slab, 4 runs (108 to 111 atoms): 32 to 144 s each on 16 vCPUs (AMD EPYC).", "rev-vdW-DF2 single point on a slab, with a search for lower electronic states, 3 runs (108 to 111 atoms): 21 to 331 s each on 16 vCPUs (AMD EPYC).", "r²SCAN+rVV10 single point on a slab, with a search for lower electronic states, 2 runs (108 to 111 atoms): 135 to 206 s each on 16 vCPUs (AMD EPYC).", "optB88-vdW single point on a slab, with a search for lower electronic states, 2 runs (108 to 111 atoms): 38 to 55 s each on 16 vCPUs (AMD EPYC).", "RPBE single point on a slab, with a search for lower electronic states, 2 runs (108 to 111 atoms): 31 to 42 s each on 16 vCPUs (AMD EPYC).", "rev-vdW-DF2 force constants of an adsorbate by finite differences in the DFT code (111 atoms): 330 s on 16 vCPUs (AMD EPYC)."]}